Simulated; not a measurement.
{"formula": "Sc2ZrCo9", "space_group": "R-3m", "property": "electric field gradients and quadrupole couplings", "method": {"name": "r²SCAN", "program": "dft", "known_error": "In our tests on 74 crystals, none a known magnet or with a U, 83 quadrupole couplings lay typically 10% from the measured ones, but small ones can be far off, and in four salts with nearly degenerate d orbitals Fe's Mössbauer splittings were mostly 1.6 to 3 times too large."}, "notes": ["The gradients are for atoms at rest. Vzz is the tensor's principal value of largest size. A coupling is the size of eQVzz/h, for the isotope's tabulated quadrupole moment Q (Stone, IAEA, INDC(NDS)-0833, 2021). A site's number counts its element's sites in the structure's order.", "The gradients are those of the magnetic state, whose order, uneven filling of the orbitals or slight distortion can give a site a gradient or an asymmetry that the structure's symmetry forbids. Where it makes a site's atoms differ, the largest is given. An NQR line leaves out the hyperfine field of that order, which would split it.", "The remaining notes are on the crystal's structure and ground state.", "r²SCAN puts the magnetic metals Cr, Fe and Co too low in energy beside many of their compounds, so one that has been made can seem unstable, most of all where that element is among its competing phases.", "r²SCAN can give a metal moments that are too large, or that the real one lacks, and can choose the wrong order."], "caution": "Some of these results are doubtful; see the notes after them.", "values": {"sites": {"Sc": {"Vzz_1e21_V_per_m2": 0.33, "asymmetry": 0.0, "Vzz_axis": "along c", "isotope": "45Sc", "quadrupole_coupling_size_MHz": 1.77, "highest_NQR_line_MHz": 0.379}, "Zr": {"Vzz_1e21_V_per_m2": 8.37, "asymmetry": 0.0, "isotope": "91Zr", "quadrupole_coupling_size_MHz": 35.6, "highest_NQR_line_MHz": 10.7}, "Co1": {"Vzz_1e21_V_per_m2": -2.76, "asymmetry": 0.0, "isotope": "59Co", "quadrupole_coupling_size_MHz": 28.1, "highest_NQR_line_MHz": 6.01}, "Co2": {"Vzz_1e21_V_per_m2": -1.95, "asymmetry": 0.0, "isotope": "59Co", "quadrupole_coupling_size_MHz": 19.8, "highest_NQR_line_MHz": 4.25}, "Co3": {"Vzz_1e21_V_per_m2": -4.48, "asymmetry": 0.97, "isotope": "59Co", "quadrupole_coupling_size_MHz": 45.5, "highest_NQR_line_MHz": 8.75}}}, "structure": {"cell": {"a": 4.83, "c": 23.577}, "sites": [["Sc", "6c", 0, 0, 0.1419], ["Zr", "3a", 0, 0, 0], ["Co", "3b", 0, 0, 0.5], ["Co", "6c", 0, 0, 0.3337], ["Co", "18h", 0.1654, 0.8346, 0.2501]], "relaxed_in": "r²SCAN", "starting_structure": "a calculated one from the Alexandria database"}, "ground_state": {"method": "r²SCAN", "program": "dft", "energy_above_hull_meV_per_atom": 29, "magnetic_order": "ferromagnetic"}, "notes_on_the_results": {"notes": ["At Zr, Co1, Co2 and Co3, a coarser mesh of k-points may change the gradient by up to a quarter, or by 0.04 × 10²¹ V/m² where it is small.", "Where the asymmetry is near 1, Vzz's sign and axis say little."]}, "run_times": {"this_property": ["r²SCAN single point with electric field gradients, 2 runs (12 atoms, spin-polarised): 31 s (500 k-points) and 56 s (1,323 k-points) on 16 vCPUs (AMD EPYC)."]}}